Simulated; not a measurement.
{"compound": "Ba(C12H26O6)(hfac)2", "formula": "C22H28BaF12O10", "g_per_mol": 817.8, "ligands_with_charges_guessed_from_their_bond_lengths": {"C12H26O6": "COCCOCCOCCOCCOCCOC, bound by 6 O", "hfac": "FC(F)(F)C(=O)C=C([O-])C(F)(F)F, bound by 2 O"}, "crystal": "The start is a measured structure (at 293 K, Motevalli et al., 1996, doi:10.1107/S0108270196011122; COD 2005749). As it's used here, it's in C2/c and is made of molecules, with 4 C22H28BaF12O10 in a primitive cell.", "method": "Plane-wave PAW DFT in VASP 6.6.1, at 520 eV, without spin–orbit coupling. rev-vdW-DF2 relaxed the crystal, with its cell and in its starting symmetry unless a mode at Γ proved clearly unstable, and the free molecule. r²SCAN-D4, r²SCAN+rVV10 and, in all but the dearest crystals, PBE0-D4 are single points on those structures. The compound is taken to stay this crystal and to evaporate whole: melting, other crystal forms, the loss of a ligand and decomposition weren't calculated, so a value doesn't show that it can be sublimed. Each molecule is in a cube that keeps it over 9 Å from its images, with a dipole correction. The crystal's k-mesh is 2×2×1 for its energies, in a primitive cell of 12.0×12.0×23.4 Å, and repeats over at least 10.5 Å for its relaxation. This crystal has no PBE0-D4, as it would probably have taken over 10 hours on the one machine of 32 CPUs that a run has. No larger or smaller molecule was tried in the vapour. Its vibrations weren't calculated, so it has no vapour pressure, and the crystal's stability is untested.", "known_errors": ["In a check against measurements, rev-vdW-DF2 met our marks for enthalpies and temperatures, but missed our mark for changes between like compounds. They're mostly halides, carbonyls, cyclopentadienyls and β-diketonates, with no amide or alkoxide. Some vibrations, single points and gases' shapes were redone after its first scores.", "On 69 measured crystals the enthalpy's mean error was 13% in rev-vdW-DF2, 13% in r²SCAN-D4, 19% in r²SCAN+rVV10 and 11% in PBE0-D4, with biases of +8%, +3%, +17% and +3%. Part of that is the measurements', as two of one compound differ by 13% on average, in the 39 that have several. In rev-vdW-DF2 the change between 92 like pairs was off by 14 kJ/mol (81% of its mean size), with the right sign in 40 of the 53 changes of 10 kJ/mol or more.", "On 29, the kelvins at which a measured pressure is reached were off by 8%, 12%, 8% and 12%, in that order of methods, and the pressures by a mean 1.0, 1.6, 1.0 and 1.7 powers of ten. For the 16 metal-organics, hypothetical packings included, log10 of the calculated pressure over the measured one averaged +1.2, +1.9, +0.1 and +2.4, and 9 M(acac)3's entropies of sublimation were 12 to 20% too high, which r²SCAN+rVV10's high enthalpies offset.", "Hypothetical packings were off by 24% in 25 enthalpies and 15% in 6 temperatures, in rev-vdW-DF2. The worst temperature, ZrBr4's, was off by -44%.", "A second DFT program, our DFT code, repeated 44 early crystals' static energies on the same structures. It differed by a mean 1.5% in r²SCAN+rVV10, but was always lower in rev-vdW-DF2: by 4 to 7% for compounds with carbon, and by up to 18% for halides.", "In small crystals, 680 eV (six tested) or finer grids (five) moved the static energies by 0.6% at most. Another 3 Å on the least vacuum and the mesh's least repeat (eleven) moved them by up to 0.3%, or 2% in SbI3. A larger cell for the vibrations moved six crystals' entropies by up to 1.6%, and their lowest optical modes by up to 7%, but in 39 whose first cell had forces of over 0.04 eV/Å it moved the entropy by up to 6%, and in 17 of those a low mode by 10 to 58%. ", "For a random 30 early molecules of over 35 atoms, a longer search of the gas's shapes, from another seed, gained at most 0.6 kJ/mol (0.3% of the static energy). "], "spin": {"net_unpaired_electrons": "0", "about": "No other spin of the crystal's own molecule was calculated."}, "sublimation": [{"change": "Ba(C12H26O6)(hfac)2, crystal → Ba(C12H26O6)(hfac)2, gas", "static_energy_kJ_per_mol": {"rev-vdW-DF2": 160.3, "r²SCAN-D4": 148.4, "r²SCAN+rVV10": 182.6, "range": "34.2 kJ/mol, 21% of their mean size"}, "enthalpy_at_298_K_kJ_per_mol_guessed_as_2RT_less": {"rev-vdW-DF2": 155.3, "r²SCAN-D4": 143.5, "r²SCAN+rVV10": 177.6, "range": "34.1 kJ/mol, 21% of their mean size"}}], "parts_of_the_first_static_energy_kJ_per_mol": {"parting_the_rigid_molecules_in_rev-vdW-DF2": 171.6, "their_relaxing_in_the_gas_in_rev-vdW-DF2": -11.3, "the_D4_term_of_r²SCAN-D4": 94.0}, "in_rev-vdW-DF2": {"mean_bonds_Å": {"measured": {"Ba–O": 2.817}, "relaxed_crystal": {"Ba–O": 2.832}, "gas": {"Ba–O": 2.82}}, "crystal": {"density_g_per_cm3": 1.784, "short_contacts_between_molecules_Å": {"F···H": 2.34, "O···H": 2.43, "H···H": 2.17}, "space_group": "C2/c", "hall_symbol": "-C 2yc", "cell_Å_and_degrees": [19.595, 13.93, 23.41, 90.0, 107.608, 90.0], "fractional_sites": "Ba 0.7093 0.4521 0.6153; F 0.0766 0.9175 0.8232; F 0.5881 0.5629 0.7911; F 0.6835 0.4754 0.8334; F 0.9525 0.7443 0.5984; F 0.9999 0.6811 0.6875; F 0.0462 0.6497 0.6151; F 0.0225 0.3967 0.6096; F 0.0030 0.4474 0.6920; F 0.9732 0.3003 0.6601; F 0.9052 0.6315 0.4779; F 0.8142 0.7071 0.4937; F 0.7953 0.5923 0.4263; O 0.6482 0.4867 0.7068; O 0.0870 0.8406 0.6134; O 0.8481 0.3930 0.6212; O 0.7698 0.5324 0.5326; O 0.7795 0.6176 0.6783; O 0.6194 0.6126 0.5745; O 0.8109 0.4373 0.7324; O 0.6087 0.4581 0.4975; O 0.7475 0.2682 0.6696; O 0.1936 0.7907 0.5401; C 0.0784 0.8474 0.7138; C 0.8965 0.5012 0.5634; C 0.6148 0.4340 0.7329; C 0.0659 0.8102 0.6556; C 0.8988 0.4297 0.6065; C 0.8323 0.5448 0.5297; C 0.6149 0.4718 0.7952; C 0.0162 0.7209 0.6398; C 0.9747 0.3930 0.6418; C 0.8376 0.6191 0.4820; C 0.7942 0.6945 0.6428; C 0.0940 0.1647 0.6168; C 0.8366 0.6043 0.7332; C 0.0671 0.1117 0.5162; C 0.8177 0.5227 0.7680; C 0.5960 0.5544 0.4741; C 0.8014 0.3513 0.7626; C 0.6299 0.3930 0.4585; C 0.8070 0.2669 0.7239; C 0.1353 0.7936 0.4852; C 0.2580 0.6990 0.6273; C 0.1961 0.7002 0.5703; H 0.0544 0.8110 0.7440; H 0.9462 0.5226 0.5554; H 0.7493 0.6975 0.6013; H 0.8446 0.6811 0.6323; H 0.7986 0.7635 0.6670; H 0.0826 0.2398 0.6023; H 0.1364 0.1612 0.6599; H 0.0450 0.1312 0.6219; H 0.8438 0.6708 0.7603; H 0.8871 0.5887 0.7229; H 0.0558 0.1858 0.4992; H 0.0166 0.0798 0.5193; H 0.8609 0.5138 0.8109; H 0.7666 0.5373 0.7773; H 0.5556 0.5533 0.4292; H 0.6465 0.5853 0.4703; H 0.7489 0.3522 0.7712; H 0.8438 0.3457 0.8063; H 0.6816 0.4166 0.4532; H 0.0893 0.8923 0.4137; H 0.8577 0.2714 0.7124; H 0.8061 0.1990 0.7482; H 0.1451 0.7405 0.4534; H 0.0848 0.7752 0.4947; H 0.2619 0.6263 0.6468; H 0.8089 0.2157 0.6182; H 0.2037 0.6415 0.5408; H 0.1448 0.6886 0.5798"}, "gas": {"Ba(C12H26O6)(hfac)2": {"search": "The learned potential OrbMol-v2 relaxed 16 shaken starts, with any groups turned, and no other isomer tried. DFT relaxed the shape that it has in the crystal's start, and the potential's lowest. The second ended lower, by 0.4 kJ/mol.", "ligand_atoms_at_bonding_distance": "Ba has 10 O", "dipole_D": 0.36, "structure_Å": "Ba -0.057 0.022 -0.026; F 1.714 2.674 -5.355; F -0.394 2.300 -4.867; F 0.949 0.616 -5.303; F 3.354 4.152 0.181; F 4.309 4.082 -1.795; F 4.767 2.538 -0.300; F -0.697 -5.190 1.051; F 0.552 -4.615 2.765; F -1.554 -5.157 3.072; F -4.365 -1.639 4.126; F -4.795 -0.273 2.461; F -3.508 0.383 4.117; O 0.440 0.859 -2.587; O 2.088 1.720 -0.362; O -0.262 -2.433 1.208; O -2.041 -0.233 1.845; O -2.377 -0.722 -1.565; O -1.749 2.333 -0.347; O -0.003 -2.180 -1.868; O -0.022 2.190 1.856; O 2.293 -1.579 -0.245; O 1.797 -0.018 2.141; C 2.215 2.479 -2.639; C -2.181 -2.493 2.655; C 1.184 1.690 -3.173; C 2.583 2.416 -1.280; C -1.052 -3.014 1.989; C -2.568 -1.149 2.531; C 0.879 1.833 -4.683; C 3.761 3.309 -0.815; C -0.702 -4.503 2.232; C -3.815 -0.686 3.323; C -3.674 -0.561 -0.978; C -2.042 2.793 -1.672; C -2.299 -1.888 -2.393; C -1.608 3.414 0.582; C -0.907 -1.999 -2.965; C -1.288 2.856 1.948; C 1.344 -2.467 -2.261; C 0.498 1.748 3.115; C 2.137 -2.780 -1.014; C 1.889 1.207 2.881; C 2.919 -1.826 1.024; C 3.088 -0.520 1.761; H 2.761 3.146 -3.300; H -2.757 -3.148 3.302; H -4.438 -0.421 -1.764; H -3.627 0.325 -0.333; H -3.938 -1.442 -0.365; H -3.009 3.329 -1.688; H -2.090 1.907 -2.317; H -1.246 3.466 -2.038; H -3.032 -1.813 -3.220; H -2.537 -2.786 -1.789; H -2.551 3.993 0.633; H -0.796 4.087 0.244; H -0.864 -2.878 -3.638; H -0.636 -1.090 -3.533; H -1.222 3.693 2.671; H -2.067 2.146 2.280; H 1.778 -1.603 -2.802; H 1.360 -3.349 -2.930; H -0.162 0.972 3.551; H 0.555 2.601 3.818; H 1.605 -3.540 -0.413; H 3.134 -3.170 -1.299; H 2.381 1.016 3.855; H 2.484 1.943 2.309; H 3.919 -2.274 0.862; H 2.298 -2.529 1.610; H 3.697 -0.700 2.668; H 3.599 0.226 1.124"}}}, "run_times": ["r²SCAN single point on a molecule, to choose its spin, in VASP (73 atoms): 100 s on 32 vCPUs (AMD EPYC).", "rev-vdW-DF2 relaxation of a crystal and its cell in VASP (292 atoms): 3,479 s on 32 vCPUs (AMD EPYC).", "single points on a crystal, up to r²SCAN+rVV10, in VASP (292 atoms): 3,692 s on 32 vCPUs (AMD EPYC).", "rev-vdW-DF2 single point on a molecule in its crystal's shape, in VASP (73 atoms): 211 s on 32 vCPUs (AMD EPYC).", "a search of a molecule's shapes, with the learned potential OrbMol-v2 (73 atoms): 172 s on 8 vCPUs (AMD EPYC).", "rev-vdW-DF2 relaxation of a molecule in VASP, 2 runs (73 atoms): 2,431 to 3,227 s each on 32 vCPUs (AMD EPYC, Intel Xeon).", "single points on a molecule, up to r²SCAN+rVV10, in VASP (73 atoms): 620 s on 32 vCPUs (AMD EPYC).", "single points on a molecule, up to PBE0, in VASP (73 atoms): 2,075 s on 32 vCPUs (Intel Xeon)."]}